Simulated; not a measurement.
{"formula": "Ta2Sb2S7", "space_group": "Imm2", "property": "refractive index and optical absorption", "method": {"name": "r²SCAN+rVV10 by independent particles, moved to HSE06's gap, without excitons, local fields, phonons or spin–orbit coupling", "program": "dft", "known_error": "In our tests on 54 crystals with direct gaps over 1.2 eV, it missed the refractive index measured below the gap by 3% on average, while Abbe numbers were about a quarter too high, and absorption near the edge was often only half the measured."}, "notes": ["If p, d or f levels of Sb form a band edge, spin–orbit coupling mixes them, which can brighten a weak or forbidden transition, though not one that parity forbids, and can shrink the spread between polarisations.", "Coordinates of k are in the reciprocal axes of the conventional cell."], "caution": "Some of these results are doubtful; see the notes after them.", "structure": {"cell": {"a": 3.467, "b": 13.276, "c": 12.176}, "sites": [["Ta", "2a", 0, 0, 0], ["Ta", "2b", 0, 0.5, 0.2583], ["Sb", "4d", 0, 0.2009, 0.5314], ["S", "2a", 0, 0, 0.6011], ["S", "4d", 0, 0.1147, 0.8477], ["S", "4d", 0, 0.3072, 0.1767], ["S", "4d", 0, 0.3909, 0.5844]], "relaxed_in": "r²SCAN+rVV10", "starting_structure": "a calculated one from the Alexandria database"}, "values": {"refractive_index_at_long_wavelengths": 3.51, "electronic_permittivity": 12.3, "refractive_index_at_589_nm": 3.41, "refractive_index_at_589_nm_by_polarisation": {"along a": 3.02, "along b": 4.48, "along c": 2.4}, "birefringence_at_long_wavelengths": 0.619, "birefringence_at_589_nm": 2.075, "abbe_number": null, "onset_of_direct_absorption_at_1_per_μm_eV": 1.01, "onset_above_band_gap_eV": 0.36, "onset_of_direct_absorption_at_10_per_μm_eV": 1.1, "direct_absorption_at_589_nm_per_μm": 5.0, "efficiency_of_an_ideal_solar_cell_0.5_μm_thick_by_direct_absorption_percent": 16.3}, "ground_state": {"method": "r²SCAN+rVV10", "program": "dft", "energy_above_hull_meV_per_atom": 108, "magnetic_order": "none"}, "notes_on_the_results": {"notes": ["Every transition is moved up by 0.30 eV, which makes the least direct gap 0.99 eV, as in HSE06. The band gap in HSE06 is 0.65 eV, and without phonons nothing is absorbed between the two.", "The transition across r²SCAN+rVV10's least direct gap, at a point near k = (0.24, 0, 0.07), is weak: its Kane energy 2|p|²/m is 0.44 eV, as a mean over polarisations (1.2 along a, 0.00 along b and 0.09 along c). The first transition at that point whose mean Kane energy is 1 eV or more lies 1.32 eV higher.", "Some polarisation reaches 1 per μm at 0.99 eV, and at 1.09 eV all of them do, a spread of 0.09 eV. By axis, it is first reached at 0.99 eV along a, 1.09 eV along b and 1.04 eV along c.", "Up to 8 eV, the mean ε₂, smoothed by 0.1 eV, has peaks of 13 at 1.2 eV, 9.1 at 2.8 eV, 10 at 3.4 eV and 11 at 5.1 eV.", "Light of 589 nm lies above the direct gap, so the index there is the real part of a complex one, which we haven't tested and which can change fast with the wavelength. The mean index rises by 0.5307 from 656 to 486 nm, for an Abbe number of 4.6, which doesn't count, since the crystal absorbs at or near those wavelengths.", "Sunlight (AM1.5G) offers 61.1 mA/cm² above the band gap of 0.65 eV, of which a film 500 nm thick on a mirror, with no reflection at its front, absorbs 47.6 by direct transitions. With only the radiative loss of a perfect absorber with that gap, a film's efficiency would be 16.3%.", "Spin–orbit coupling, which is left out, narrows the least direct gap by 0.06 eV, and may move the onsets by as much.", "The onsets share the error of HSE06's gap. In our tests on 27 semiconductors to which it gave under 1 eV, HSE06 missed the measured gap by 0.2 eV on average.", "The remaining notes are on the crystal's structure and ground state.", "In r²SCAN+rVV10, a gap as narrow as this crystal's is often half the real one, or less."]}, "run_times": {"this_property": ["HSE06 single point with band energies (11 atoms, 81 k-points, bands at 9 k-points): 40 s on 16 vCPUs (AMD EPYC).", "HSE06 single point (11 atoms, 81 k-points): 24 s on 16 vCPUs (AMD EPYC).", "r²SCAN+rVV10 single point with independent-particle optics (11 atoms, 135 k-points, 111 bands, k·p interpolation between the k-points): 77 s on 4 vCPUs (AMD EPYC).", "r²SCAN+rVV10 single point with independent-particle optics (11 atoms, 135 k-points, 1 k-point for the optics, 27 empty bands): 65 s on 4 vCPUs (AMD EPYC).", "Together these used 27 vCPU-minutes."]}}